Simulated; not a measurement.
{"formula": "K2PuPd3H12", "space_group": "R-3m", "property": "relaxed structure and formation energy", "method": {"name": "r²SCAN", "program": "dft", "known_error": "On compounds of Pa to Cm in our tests, with or without rVV10, it missed over 50 measured formation enthalpies by 0.07 to 0.08 eV per atom and 147 volumes by 2.2% on average."}, "notes": ["A learned potential took the relaxation's first steps, and DFT finished it. No distortion of lower symmetry was looked for, except any that an order of spins or orbitals brings, so the crystal may be unstable against one.", "The values with spin–orbit coupling rest on a further run, with no atom moved and the spins started along c. All the others leave it out. With Pa to Cm we haven't tested the coupling's effect on the formation energy against measurement, and it can differ much between functionals and between programs.", "The hull is built from a list of measured and predicted phases of these elements, in the same method. Most of those were relaxed by a learned potential and then loosely by DFT, which in a few left the potential's cell as it was.", "In our tests the cohesive energies of 22 transition metals missed by 0.4 eV per atom on average, and a compound carries its elements' errors in proportion.", "In our tests the cohesive energies of Th to Cm missed by up to 1 eV per atom.", "The density takes Pu's mass number as 244.", "The states at the Fermi level are averaged over about 0.1 eV.", "The formation energy leaves out zero-point energy, which matters with so much hydrogen.", "A label such as H1 counts that element's sites, in the structure's order.", "Our list of phases has no other structure of this formula, so none was compared.", "A partly filled 5f shell has several states in r²SCAN, and a calculation can end in one that is up to 0.1 eV per atom above the lowest, with another gap and another ranking of the magnetic orders. In our tests, r²SCAN's volumes for metals with moments on plutonium ran from 6% too small to 10% too large.", "The moments on plutonium are the spins alone, without the orbital moment, which opposes the spin and is usually as large or larger. The real moments on plutonium, and their order, may be quite different, and in many such metals they vanish. With five 5f electrons plutonium's real moment is about 1 μB at most, and with six it is zero, so a larger spin here doesn't mean a larger real moment.", "Plutonium has no stable isotope, so this crystal is radioactive.", "DFT can miss strong correlation in the 5f bands of plutonium, so the real states at the Fermi level may be quite different.", "r²SCAN can give a metal moments that are too large, or that the real one lacks, and can choose the wrong order."], "caution": "Some of these results are doubtful; see the notes after them.", "values": {"formation_energy_eV_per_atom": -0.259, "energy_above_hull_meV_per_atom": 45, "cohesive_energy_eV_per_atom": 2.77, "band_gap_eV": 0.0, "states_at_fermi_level_per_eV_per_atom": 0.18, "unenhanced_sommerfeld_coefficient_mJ_per_K2_per_mol_of_atoms": 0.43, "density_g_per_cm3": 5.23, "volume_Å3_per_atom": 11.53, "magnetic_order": "ferromagnetic", "kind_of_order_is_decided_in_this_method": false, "net_moment_μB_per_formula_unit": 5.33, "formation_energy_with_spin_orbit_eV_per_atom": -0.254, "band_gap_with_spin_orbit_eV": 0.0, "states_at_fermi_level_with_spin_orbit_per_eV_per_atom": 0.18, "dimensions_of_bonding": 3, "is_polar": false, "nearest_neighbours_Å": {"Pd–H": 1.66, "Pu–H": 2.3, "K–H": 2.49}, "neighbours": {"K": "9 H (3 at 2.49, 3 at 2.99 and 3 at 3.19 Å)", "Pu": "12 H (6 at 2.30 and 6 at 2.66 Å) and 6 Pd at 3.17 Å [distorted PuH₁₂ icosahedron]", "Pd": "6 H (2 at 1.66 and 4 at 1.80 Å) and 2 Pu at 3.17 Å (Pu–Pd–Pu 180°) [PdH₆ octahedron, angles 85 to 95°]", "H1": "2 Pd at 1.80 Å (151° apart), 1 Pu at 2.66 Å and 2 K at 2.99 and 3.19 Å", "H2": "1 Pd at 1.66 Å, 1 Pu at 2.30 Å and 1 K at 2.49 Å"}, "shortest_distances_of_other_pairs_Å": {"K–K": 3.23, "Pd–Pd": 3.5, "K–Pd": 3.85}, "lowest_mixture_of_other_formulas": [{"formula": "K2PdH6", "space_group": "Fm-3m", "share_of_atoms": 0.5, "formation_energy_eV_per_atom": -0.295, "structure_is_by_analogy": true}, {"formula": "PdH", "space_group": "F-43m", "share_of_atoms": 0.222, "formation_energy_eV_per_atom": -0.11, "structure_is_from": "OQMD"}, {"formula": "PuH3", "space_group": "P6_3/mmc", "share_of_atoms": 0.222, "formation_energy_eV_per_atom": -0.592, "structure_is_from": "the Materials Project"}, {"formula": "H2", "share_of_atoms": 0.056}], "energy_above_that_mixture_meV_per_atom": 45}, "structure": {"cell": {"a": 6.997, "c": 14.681}, "sites": [["K", "6c", 0, 0, 0.39], ["Pu", "3a", 0, 0, 0], ["Pd", "9d", 0.5, 0, 0.5], ["H", "18h", 0.1165, 0.8835, 0.1538], ["H", "18h", 0.1557, 0.8443, 0.721]], "relaxed_in": "r²SCAN", "before_relaxation": {"source": "a calculated one from the Alexandria database", "space_group": "R-3m", "cell": {"a": 6.998, "c": 14.692}, "sites": [["K", "6c", 0, 0, 0.3882], ["Pu", "3a", 0, 0, 0], ["Pd", "9d", 0.5, 0, 0.5], ["H", "18h", 0.1157, 0.8843, 0.1527], ["H", "18h", 0.1571, 0.8429, 0.7195]]}}, "notes_on_the_results": {"notes": ["Through its 12 H, Pu shares faces with 6 Pd. Through its 6 H, Pd shares faces with 2 Pu, and corners with 4 Pd (Pd–H–Pd 151°). That count leaves out K.", "The formation energy is relative to bcc K, distorted δ-Pu (not its usual form, antiferromagnetic in r²SCAN, unlike the real metal), fcc Pd (ferromagnetic in r²SCAN, unlike the real metal; the moments lower that metal by about 10 meV per Pd atom) and H₂ molecules.", "The PdH in the mixture lies 51 meV per atom below a measured form, which is in space group Fm-3m (COD 1539199).", "The magnetic order is undecided, since an order that lay near or below parallel spins in rougher runs has no final run on this structure.", "A distortion to a lower symmetry strains the crystal by up to 0.6% and shifts atoms by up to 0.04 Å, which is averaged out in the structure that is given. Before that averaging, Pu has 12 H (6 at 2.29 to 2.30 and 6 at 2.65 to 2.69 Å)."]}, "run_times": {"relaxation_and_ground_state": ["The learned potential PET-OMat, first guess at the structure, which DFT may not use (18 atoms): 7 s on 4 vCPUs (AMD EPYC).", "r²SCAN single point (18 atoms, 50 k-points, spin-polarised): 48 s on 4 vCPUs (Intel Xeon).", "r²SCAN single point, 9 runs (spin-polarised): from 17 s to 2.7 min (both of those: 36 atoms, 108 k-points, light settings) on 16 vCPUs, summing to 12 min.", "r²SCAN relaxation, 6 runs (spin-polarised): from 70 s (18 atoms, 484 k-points, 5 steps) to 9.4 min (36 atoms, 96 k-points, 10 steps) on 16 vCPUs, summing to 24 min.", "r²SCAN single point with band energies (18 atoms, 432 k-points, bands at 334 k-points, spin-polarised): 56 s on 16 vCPUs (AMD EPYC).", "r²SCAN single point with density of states (18 atoms, 105 k-points, 840-point k-mesh for the density of states, spin-polarised): 75 s on 16 vCPUs (Intel Xeon).", "r²SCAN+SOC single point with density of states (18 atoms, 105 k-points, 840-point k-mesh for the density of states): 7.4 min on 16 vCPUs (Intel Xeon).", "Together these used 12 vCPU-hours."]}}